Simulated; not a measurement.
{"title": "Ligand swap with a co-reactant, on α-cristobalite SiO₂(101) with 4.9 single silanols per nm²: first TaCl₅ binds at O–H and loses Cl as HCl; and in this step BEt₃ swaps Et for the grafted group's Cl", "sort": "ligand swap with a co-reactant", "process": "Steps of this sort occur in a co-reactant's half-cycle of atomic layer deposition. These molecules and this surface are one of many combinations that were calculated for comparison, and need not be a working process.", "equation": "O–TaCl₄* + BEt₃ → O–TaEtCl₃* + BEt₂Cl", "notation": "A star marks what is bound to the surface. The atoms before a grafted atom count the surface's hydrogens that its ligands have taken, and it may be bonded to more. Et is ethyl.", "surface": "α-cristobalite SiO₂(101) with 4.9 single silanols per nm², carrying the product of O–H* + TaCl₅ → O–TaCl₄* + HCl. Its Ta atom is bonded to one O and one OH of the face's own", "molecules": ["TaCl₅, tantalum pentachloride", "BEt₃, triethylborane"], "series": [{"series": "on α-cristobalite SiO₂(101) with 4.9 single silanols per nm²: first MCl₅ binds at O–H and loses Cl as HCl; and in this step BEt₃ swaps Et for the grafted group's Cl", "what_changes": "the central atom M", "here": "Ta"}, {"series": "on α-cristobalite SiO₂(101) with 4.9 single silanols per nm²: first TaL₅ binds at O–H and loses L as HL; and in this step BEt₃ swaps Et for the grafted group's L", "what_changes": "the ligand L", "here": "Cl"}, {"series": "on α-cristobalite SiO₂(101) with 4.9 single silanols per nm²: first TaCl₅ binds at O–H and loses Cl as HCl; and in this step a molecule swaps Et for the grafted group's Cl", "what_changes": "the molecule", "here": "BEt₃"}], "method": {"slab": "The slab was cut from the bulk crystal, with two sheets of tetrahedra. Its lowest layers are held at the bulk's places, and their cut bonds are capped with H. Its top was annealed with the learned potential PET-MAD-S 1.6, and r²SCAN+rVV10 then chose among several forms. The cell has r²SCAN+rVV10's own lattice constants. For this record DFT relaxed all but the 40 held atoms of the slab's 116 (TaSi₃₂H₁₅O₆₄Cl₄), in a periodic cell of 12.86 by 12.86 Å at 99° (1.63 nm²) that is 27.5 Å high.", "dft": "Plane-wave PAW DFT in our DFT code, with a cutoff of 540 eV (around which the plane waves fade out), the Γ point alone, Gaussian smearing of 0.01 eV and a dipole correction. Each gas is one molecule in a box, at the same cutoff. Structures were converged on r²SCAN+rVV10's own forces, to 0.03 eV/Å unless a doubt says otherwise, by our optimiser, in which a learned potential only chooses the next point. Each energy is then a single point with a search for lower electronic states, magnetic ones included. The values in HSE06-D3(BJ), rev-vdW-DF2, RPBE and ωB97M-V are such single points on r²SCAN+rVV10's structures, and not those methods' own minima or saddles. RPBE has no dispersion term, so can put a state that dispersion binds, as it does a large adsorbed molecule, far too high.", "search": "Paths were searched with the potential PET-MAD (PET-MAD-S 1.6, learned from r²SCAN without spin), with D3(BJ) added. From 4 choices of reacting atoms it relaxed 266 poses with the bonds half made, tried to climb from 43 of them to saddles, and drove the bonds from 20 other starts, and found 35 paths, repeats included. A second learned potential made 164 further searches for saddles and relaxed 200 poses of the adsorbed gas. 10 of the lowest paths were then tried in DFT. The record gives one that runs downhill from the gas if there is one, and otherwise the lowest, preferring those without side reactions. Each saddle has a negative curvature in DFT, and was followed down on both sides. A lower path, or another reaction altogether, may exist. Any barrier between the gas and the path's start wasn't searched for in DFT.", "zero_point_terms": "They are harmonic, from the vibrations of 14 atoms at and around the reacting bonds, with all the others held. Each is for r²SCAN+rVV10's own states, and needn't suit a method whose value is between others. None is given for a value whose free molecule isn't wholly among those atoms. ", "warnings": "The optimiser's points go through the program's interface for dynamics, which can warn of a trajectory's energy whenever the search jumps to an unrelated structure. A real change of electronic state at a given structure shows against its single point, and is then listed as a doubt."}, "known_errors": ["This sort of step hasn't been checked against measurements. Where 17 of our saddles' energies from the gas were set against experiments, mostly for small molecules on silicon and metals, r²SCAN+rVV10 was off by 0.38 eV on average (70% of their mean size), and too low in 16. On the same structures the error was 0.30 eV (55%) in rev-vdW-DF2, 0.28 eV (51%) in RPBE.", "In 97 random steps of this kind, searched with one potential, a second search with twice the tries found a path more than 0.1 eV lower, or one with no barrier, in 16, where barriers averaged 0.9 eV. Three slower ones hadn't ended, and neither search can find a mechanism that wasn't among its routes.", "On our structures, mostly of non-metals, VASP's single points repeated 133 of r²SCAN+rVV10's barriers to 0.008 eV on average (1% of their mean size), and 159 reaction energies to 0.012 eV (1%). A finer k-mesh moved such values by under 0.01 eV on average (under 1%), and by 0.17 eV at most.", "Energies are electronic ones, extrapolated to no smearing, with no zero-point, thermal or entropy terms and no spin–orbit coupling. They hold for this slab and coverage, and the slab's size wasn't varied for this case."], "doubts": ["Some of these results are doubtful; see the notes after them."], "reacting_bonds": {"site_and_mechanism": "through a ring of four atoms", "bonds_to_form": ["Ta112–C119", "B117–Cl114"], "bonds_to_break": ["C119–B117"], "bonds_free_to_break_or_stay": ["Ta112–Cl114"]}, "outcome": "One saddle was found on the path.", "values": [{"quantity": "barrier", "definition": "The energy of the saddle less that of the adsorbed complex. The path itself starts 0.41 eV above the latter, and no barrier between those two was calculated.", "eV": {"r²SCAN+rVV10": 1.22, "HSE06-D3(BJ)": 1.13, "rev-vdW-DF2": 1.15, "RPBE": 1.01, "ωB97M-V": 1.24}, "agreement": "The slab's 4 methods with dispersion span 0.11 eV, or 9% of r²SCAN+rVV10's value.", "zero_point_term_to_add_eV": {"r²SCAN+rVV10": -0.07}}, {"quantity": "saddle's energy from the gas", "definition": "The energy of the saddle less that of the reactants apart. It's negative where the saddle lies below the gas's level.", "eV": {"r²SCAN+rVV10": 0.62, "HSE06-D3(BJ)": 0.51, "rev-vdW-DF2": 0.65, "RPBE": 1.48, "ωB97M-V": 0.59}, "agreement": "The slab's 4 methods with dispersion agree on the sign, and span 0.14 eV, or 23% of r²SCAN+rVV10's value. RPBE, without dispersion, has the same sign as r²SCAN+rVV10."}, {"quantity": "reverse barrier", "definition": "The energy of the saddle less that of the path's end.", "eV": {"r²SCAN+rVV10": 0.54, "HSE06-D3(BJ)": 0.59, "rev-vdW-DF2": 0.51, "RPBE": 0.6, "ωB97M-V": 0.59}, "agreement": "The slab's 4 methods with dispersion span 0.08 eV, or 15% of r²SCAN+rVV10's value.", "zero_point_term_to_add_eV": {"r²SCAN+rVV10": -0.01}}, {"quantity": "largest rise", "definition": "Each method's own largest rise from one state to a later one, between the reactants and the products, among the states that it calculated. In r²SCAN+rVV10 it's from the adsorbed complex to the saddle.", "eV": {"r²SCAN+rVV10": 1.22, "HSE06-D3(BJ)": 1.13, "rev-vdW-DF2": 1.15, "RPBE": 1.48, "ωB97M-V": 1.24}, "agreement": "The slab's 4 methods with dispersion span 0.11 eV, or 9% of r²SCAN+rVV10's value.", "zero_point_term_to_add_eV": {"r²SCAN+rVV10": -0.07}}, {"quantity": "adsorption energy", "definition": "The energy of the adsorbed complex less that of the reactants apart. It's negative where the gas binds, before it reacts. Only places near the reacting sites were searched.", "eV": {"r²SCAN+rVV10": -0.6, "HSE06-D3(BJ)": -0.61, "rev-vdW-DF2": -0.5, "RPBE": 0.46, "ωB97M-V": -0.65}, "agreement": "The slab's 4 methods with dispersion agree on the sign, and span 0.15 eV, or 25% of r²SCAN+rVV10's value. RPBE, without dispersion, has the opposite sign to r²SCAN+rVV10."}, {"quantity": "reaction energy", "definition": "The energy of the products apart less that of the reactants apart. It's negative where the step releases energy. The surface after was relaxed from this path's end, and may not be in its lowest form.", "eV": {"r²SCAN+rVV10": 0.58, "HSE06-D3(BJ)": 0.42, "rev-vdW-DF2": 0.55, "RPBE": 0.21, "ωB97M-V": 0.54}, "agreement": "The slab's 4 methods with dispersion agree on the sign, and span 0.16 eV, or 28% of r²SCAN+rVV10's value. RPBE, without dispersion, has the same sign as r²SCAN+rVV10."}, {"quantity": "reaction energy to the lowest product found", "definition": "The same equation's energy, to the lowest product of a separate search over sites and conformers, which a learned potential proposed and DFT relaxed. No path to that product was calculated. This case's series take this value. Its route or site, before it relaxed: through a ring of four atoms. In it Ta112 is bonded to O98, C119, Cl116, Cl115, Cl114 and O104; C119 is bonded to H123, H124, C118 and Ta112. It's the lower of the two in r²SCAN+rVV10, but in RPBE the product of the plain reaction energy lies lower.", "eV": {"r²SCAN+rVV10": 0.37, "HSE06-D3(BJ)": 0.3, "rev-vdW-DF2": 0.4, "RPBE": 0.33, "ωB97M-V": 0.29}, "agreement": "The slab's 4 methods with dispersion agree on the sign, and span 0.11 eV, or 30% of r²SCAN+rVV10's value. RPBE, without dispersion, has the same sign as r²SCAN+rVV10."}, {"quantity": "reaction energy before anything leaves", "definition": "The energy of the path's end less that of the reactants apart.", "eV": {"r²SCAN+rVV10": 0.08, "HSE06-D3(BJ)": -0.08, "rev-vdW-DF2": 0.14, "RPBE": 0.88, "ωB97M-V": 0.0}, "agreement": "The slab's 4 methods with dispersion disagree on the sign, and span 0.22 eV. RPBE, without dispersion, has the same sign as r²SCAN+rVV10."}, {"quantity": "desorption energy of what leaves", "definition": "The energy of the products apart less that of the path's end. It includes the surface's relaxation afterwards, and no barrier to it was searched for.", "eV": {"r²SCAN+rVV10": 0.5, "HSE06-D3(BJ)": 0.5, "rev-vdW-DF2": 0.41, "RPBE": -0.68, "ωB97M-V": 0.54}, "agreement": "The slab's 4 methods with dispersion agree on the sign, and span 0.13 eV, or 26% of r²SCAN+rVV10's value. RPBE, without dispersion, has the opposite sign to r²SCAN+rVV10."}], "rate_constants": {"about": "log₁₀ of rates in s⁻¹ over one saddle at one site, by harmonic transition-state theory. Each takes its method's energies, and r²SCAN+rVV10's quantum vibrations of the atoms that the zero-point terms cover, with those under 50 cm⁻¹ raised to that. The spread is that of the methods with dispersion. It isn't the whole error, since tunnelling, other paths, anharmonic motion and the other atoms' entropy are left out. None is given where a barrier is too low for the theory, or from a molecule that the method binds by under 3kT. They haven't been checked against measurements, and aren't rates of growth or etching.", "tables": [{"of": "From the adsorbed complex over the saddle. The molecule can desorb instead, so this doesn't rank gases by how readily they react.", "rates": [{"celsius": 100, "log10_per_second": {"r²SCAN+rVV10": -3.1, "HSE06-D3(BJ)": -1.9, "rev-vdW-DF2": -2.2, "RPBE": null, "ωB97M-V": -3.4}, "spread_in_decades": 1.5}, {"celsius": 200, "log10_per_second": {"r²SCAN+rVV10": 0.2, "HSE06-D3(BJ)": 1.2, "rev-vdW-DF2": 0.9, "RPBE": null, "ωB97M-V": 0.0}, "spread_in_decades": 1.2}, {"celsius": 300, "log10_per_second": {"r²SCAN+rVV10": 2.4, "HSE06-D3(BJ)": 3.2, "rev-vdW-DF2": 3.0, "RPBE": null, "ωB97M-V": 2.2}, "spread_in_decades": 1.0}, {"celsius": 400, "log10_per_second": {"r²SCAN+rVV10": 4.0, "HSE06-D3(BJ)": 4.6, "rev-vdW-DF2": 4.5, "RPBE": null, "ωB97M-V": 3.8}, "spread_in_decades": 0.8}]}, {"of": "Backwards from the path's end over the saddle. The molecule can desorb instead, so this doesn't rank gases by how readily they react. ", "rates": [{"celsius": 100, "log10_per_second": {"r²SCAN+rVV10": 5.0, "HSE06-D3(BJ)": 4.2, "rev-vdW-DF2": 5.4, "RPBE": null, "ωB97M-V": 4.3}, "spread_in_decades": 1.2}, {"celsius": 200, "log10_per_second": {"r²SCAN+rVV10": 6.5, "HSE06-D3(BJ)": 5.9, "rev-vdW-DF2": 6.8, "RPBE": null, "ωB97M-V": 5.9}, "spread_in_decades": 0.9}, {"celsius": 300, "log10_per_second": {"r²SCAN+rVV10": 7.5, "HSE06-D3(BJ)": 7.0, "rev-vdW-DF2": 7.7, "RPBE": null, "ωB97M-V": 7.0}, "spread_in_decades": 0.7}, {"celsius": 400, "log10_per_second": {"r²SCAN+rVV10": 8.2, "HSE06-D3(BJ)": 7.7, "rev-vdW-DF2": 8.4, "RPBE": null, "ωB97M-V": 7.8}, "spread_in_decades": 0.7}]}]}, "states": {"about": "All of these are r²SCAN+rVV10's, unless a key names another method. An atom's number is its place in the cell, and a bonded neighbour is any atom within about 1.3 times the sum of the covalent radii, which at a saddle can be a mere contact. Energies count from the surface before the step, with any arriving gas far away. An imaginary wavenumber is from DFT's curvature along a direction that the optimiser's model gave, so its size is a lower limit. Stiff vibrations are the harmonic ones above 1300 cm⁻¹, of the atoms around the reacting bonds alone. A slab's gap and edges are those of the whole thin slab at its k-points, surface states and underside included, so they aren't the material's own. Where a molecule has no bound empty level, its LUMO is a state of its box. The dipole is the whole cell's, and is positive where its positive end is on top.", "in_order": [{"state": "the surface before the step", "is": "a minimum", "lengths_Å": {"Ta112–Cl114": 2.37}, "bonded_neighbours_Å": {"Ta112": "O98 1.90, O104 2.34, Cl113 2.26, Cl116 2.33, Cl115 2.36, Cl114 2.37", "Cl114": "Ta112 2.37"}, "bader_charges_e": {"Ta112": 2.75, "Cl114": -0.59}, "gap_eV": {"r²SCAN+rVV10": 3.36, "HSE06-D3(BJ)": 4.29}, "band_edges_from_the_vacuum_eV": {"r²SCAN+rVV10": {"highest_filled": -7.96, "lowest_empty": -4.6}, "HSE06-D3(BJ)": {"highest_filled": -8.59, "lowest_empty": -4.3}}, "dipole_e_Å": -0.39}, {"state": "the arriving gas", "is": "a molecule of BC₆H₁₅", "lengths_Å": {"C119–B117": 1.57}, "stiff_vibrations_per_cm": [1476, 3015, 3056], "bonded_neighbours_Å": {"B117": "C126 1.57, C119 1.57, C133 1.57", "C119": "H123 1.09, H124 1.09, C118 1.55, B117 1.57"}, "bader_charges_e": {"B117": 2.05, "C119": -0.62}, "homo_lumo_gap_eV": {"r²SCAN+rVV10": 5.97, "HSE06-D3(BJ)": 6.82}}, {"state": "the adsorbed complex", "is": "a minimum off the path, the lowest that was found with the gas whole, which may lie at another site", "energy_eV": -0.6, "lengths_Å": {"C119–B117": 1.57, "H127–H111": 2.06, "B117–Cl114": 3.27}, "stiff_vibrations_per_cm": [1478, 3017, 3059], "bonded_neighbours_Å": {"H111": "O107 0.96", "Cl114": "Ta112 2.36", "B117": "C119 1.57, C133 1.57, C126 1.57", "C119": "H123 1.09, H124 1.09, C118 1.54, B117 1.57", "H127": "C125 1.09"}, "bader_charges_e": {"H111": 0.62, "Cl114": -0.58, "B117": 2.05, "C119": -0.63, "H127": -0.03, "sum over the atoms from the gas": 0.02}, "gap_eV": {"r²SCAN+rVV10": 2.58, "HSE06-D3(BJ)": 3.56}, "dipole_e_Å": -0.2}, {"state": "the path's start", "is": "a minimum", "energy_eV": -0.19, "lengths_Å": {"Ta112–C119": 4.31, "B117–Cl114": 3.21, "C119–B117": 1.58, "Ta112–Cl114": 2.33}, "other_bonds_since_the_reactants": "O104–Ta112 parted"}, {"state": "the saddle", "is": "a saddle", "energy_eV": 0.62, "lengths_Å": {"Ta112–C119": 2.28, "B117–Cl114": 1.91, "C119–B117": 2.24, "Ta112–Cl114": 2.58}, "angles_deg": {"B117–C119–Ta112": 88, "Cl114–Ta112–C119": 83, "C119–B117–Cl114": 102, "Ta112–Cl114–B117": 87}, "imaginary_wavenumber_per_cm": 142, "stiff_vibrations_per_cm": [1405, 2873, 3068], "bonded_neighbours_Å": {"Ta112": "O98 1.88, C119 2.28, Cl115 2.30, Cl113 2.34, Cl116 2.35, Cl114 2.58", "Cl114": "B117 1.91, Ta112 2.58", "B117": "C133 1.57, C126 1.57, Cl114 1.91", "C119": "H123 1.09, H124 1.11, C118 1.53, Ta112 2.28"}, "bader_charges_e": {"Ta112": 2.68, "Cl114": -0.67, "B117": 1.95, "C119": -0.5}, "gap_eV": {"r²SCAN+rVV10": 3.08, "HSE06-D3(BJ)": 3.94}, "dipole_e_Å": 0.34, "other_bonds_since_the_reactants": "O104–Ta112 parted"}, {"state": "the path's end", "is": "a minimum", "energy_eV": 0.08, "lengths_Å": {"Ta112–C119": 2.13, "B117–Cl114": 1.9, "C119–B117": 4.78, "Ta112–Cl114": 4.37}, "stiff_vibrations_per_cm": [1377, 2874, 3075], "bonded_neighbours_Å": {"Ta112": "O98 1.86, C119 2.13, Cl115 2.30, Cl116 2.34, Cl113 2.34", "Cl114": "B117 1.90", "B117": "C126 1.59, C133 1.59, O106 1.67, Cl114 1.90", "C119": "H123 1.09, H124 1.11, C118 1.52, Ta112 2.13"}, "bader_charges_e": {"Ta112": 2.6, "Cl114": -0.75, "B117": 2.06, "C119": -0.42}, "gap_eV": {"r²SCAN+rVV10": 2.39, "HSE06-D3(BJ)": 3.34}, "dipole_e_Å": -0.2, "other_bonds_since_the_reactants": "O106–B117 formed, and O104–Ta112 parted"}, {"state": "the surface after the step", "is": "a minimum", "lengths_Å": {"Ta112–C119": 2.13}, "stiff_vibrations_per_cm": [1386, 2961, 3001], "bonded_neighbours_Å": {"Ta112": "O98 1.85, C119 2.13, Cl115 2.30, Cl116 2.34, Cl113 2.35", "C119": "H124 1.10, H123 1.10, C118 1.52, Ta112 2.13"}, "bader_charges_e": {"Ta112": 2.6, "C119": -0.43}, "gap_eV": {"r²SCAN+rVV10": 3.5, "HSE06-D3(BJ)": 4.43}, "band_edges_from_the_vacuum_eV": {"r²SCAN+rVV10": {"highest_filled": -7.48, "lowest_empty": -3.98}, "HSE06-D3(BJ)": {"highest_filled": -8.09, "lowest_empty": -3.66}}, "dipole_e_Å": -0.03, "other_bonds_since_the_reactants": "O104–Ta112 parted"}, {"state": "the leaving gas", "is": "a molecule of BC₄H₁₀Cl", "lengths_Å": {"B117–Cl114": 1.77}, "bonded_neighbours_Å": {"Cl114": "B117 1.77", "B117": "C133 1.56, C126 1.56, Cl114 1.77"}, "bader_charges_e": {"Cl114": -0.74, "B117": 2.06}, "homo_lumo_gap_eV": {"r²SCAN+rVV10": 5.71, "HSE06-D3(BJ)": 6.62}}]}, "structures": {"about": "Positions in Å of the reacting groups and the atoms that hold them, with the vacuum along +z. The slab is periodic in its plane, so two bonded atoms may be printed a cell apart. The minima and saddles are r²SCAN+rVV10's.", "the path's start": "O98 1.33 11.15 13.82; O106 -4.22 8.36 14.25; Ta112 1.06 10.94 15.62; Cl113 -0.77 12.08 16.36; Cl114 -0.25 9.05 15.31; Cl115 2.39 12.80 16.19; Cl116 2.58 9.65 16.75; B117 -1.79 8.30 18.03; C118 0.49 7.99 19.37; C119 -0.68 8.88 18.98; H120 0.14 7.09 19.89; H121 1.05 7.65 18.50; H122 1.19 8.50 20.04; H123 -1.21 9.23 19.88; H124 -0.32 9.82 18.53; C125 -4.20 8.91 18.55; C126 -3.00 9.22 17.63; H127 -5.07 9.52 18.30; H128 -3.96 9.11 19.60; H129 -4.50 7.86 18.48; H130 -2.76 10.29 17.73; H131 -3.31 9.06 16.59; C132 -2.72 6.30 16.54; C133 -1.78 6.78 17.63; H134 -2.45 6.75 15.58; H135 -2.68 5.21 16.42; H136 -3.76 6.56 16.75; H137 -0.75 6.47 17.40; H138 -1.99 6.24 18.58", "the saddle": "O98 1.27 11.06 13.91; O106 -4.13 8.35 14.25; Ta112 1.07 10.97 15.78; Cl113 -0.78 12.40 15.77; Cl114 -0.57 9.10 15.10; Cl115 2.56 12.61 16.38; Cl116 2.66 9.25 15.96; B117 -1.06 8.99 16.94; C118 1.46 9.83 18.81; C119 0.39 10.41 17.88; H120 1.18 10.01 19.86; H121 1.57 8.76 18.67; H122 2.43 10.28 18.65; H123 -0.59 10.31 18.35; H124 0.46 11.52 17.92; C125 -3.00 9.56 18.60; C126 -2.49 9.60 17.16; H127 -4.03 9.91 18.66; H128 -2.41 10.19 19.27; H129 -2.98 8.55 19.01; H130 -2.57 10.61 16.76; H131 -3.14 9.00 16.52; C132 -1.50 6.52 17.18; C133 -0.56 7.66 17.60; H134 -1.51 6.39 16.09; H135 -1.17 5.57 17.61; H136 -2.53 6.70 17.51; H137 0.46 7.41 17.31; H138 -0.57 7.76 18.69", "the path's end": "O98 1.17 10.92 14.00; O106 -4.24 8.12 14.11; Ta112 1.35 11.25 15.82; Cl113 -0.63 12.51 15.92; Cl114 -1.90 8.34 15.60; Cl115 2.62 12.99 16.61; Cl116 3.15 9.77 15.98; B117 -3.79 8.56 15.66; C118 0.85 8.62 17.71; C119 0.44 10.03 17.32; H120 0.18 8.25 18.49; H121 0.77 7.94 16.87; H122 1.87 8.58 18.09; H123 -0.63 10.07 17.14; H124 0.64 10.75 18.14; C125 -3.98 10.64 17.21; C126 -4.23 10.08 15.80; H127 -4.26 11.69 17.28; H128 -2.92 10.55 17.48; H129 -4.55 10.09 17.96; H130 -3.70 10.71 15.08; H131 -5.30 10.18 15.57; C132 -5.96 7.39 16.57; C133 -4.43 7.45 16.60; H134 -6.31 7.08 15.58; H135 -6.36 6.67 17.30; H136 -6.41 8.36 16.79; H137 -4.02 6.46 16.37; H138 -4.09 7.66 17.62"}, "notes_on_the_results": {"doubts": ["The path's start lies 0.41 eV above the adsorbed complex. No path up to it was converged, so a higher saddle may lie there. Or a much easier way may start from that complex."]}, "run_times": ["search for the lowest product with the learned potential PET-MAD and D3(BJ), 2 runs (118 to 138 atoms): 297 to 645 s each on 16 vCPUs (AMD EPYC, Intel Xeon).", "first guesses at the step's saddles with the learned potential PET-MAD and D3(BJ), 2 runs (118 to 138 atoms): 343 to 490 s each on 16 vCPUs (AMD EPYC, Intel Xeon).", "relaxations with a learned potential, and not DFT, 3 runs (116 to 138 atoms): 27 to 34 s each on one shared H100.", "checks of the proposed structures with the learned potential PET-MAD and D3(BJ), 3 runs (118 to 138 atoms): 45 to 217 s each on 8 vCPUs (AMD EPYC, Intel Xeon).", "r²SCAN+rVV10 relaxation in our DFT code, with the learned potential PET-MAD choosing the steps, 16 runs (112 to 138 atoms): 32 to 420 s each on 16 vCPUs (AMD EPYC, Intel Xeon).", "r²SCAN+rVV10 single point in our DFT code, with a search for lower electronic states, 19 runs (112 to 138 atoms): 43 to 315 s each on 16 vCPUs (AMD EPYC, Intel Xeon, Intel Xeon 6975P-C).", "r²SCAN+rVV10 relaxation of a molecule in our DFT code, with the learned potential PET-MAD choosing the steps, 3 runs (6 to 22 atoms): 15 to 136 s each on 8 vCPUs (AMD EPYC, Intel Xeon).", "r²SCAN+rVV10 single point of a molecule in our DFT code, with a search for lower electronic states, 3 runs (6 to 22 atoms): 27 to 126 s each on 8 vCPUs (AMD EPYC, Intel Xeon).", "search for the step's paths with the learned potential PET-MAD and D3(BJ) (138 atoms): 5,380 s on 16 vCPUs (Intel Xeon).", "searches for saddles and their ends with a learned potential, and not DFT, 3 runs (138 atoms): 35 to 576 s each on one shared H100.", "turning groups about their bonds, with no energies: 3 s on 4 vCPUs (AMD EPYC).", "r²SCAN+rVV10 search for saddles and their ends in our DFT code, with the learned potential PET-MAD choosing the steps (138 atoms): 2,195 s on 16 vCPUs (AMD EPYC).", "rev-vdW-DF2 single point in our DFT code, with a search for lower electronic states, 2 runs (116 to 122 atoms): 50 to 69 s each on 16 vCPUs (AMD EPYC, Intel Xeon).", "RPBE single point in our DFT code, with a search for lower electronic states, 2 runs (116 to 122 atoms): 41 to 71 s each on 16 vCPUs (Intel Xeon, Intel Xeon 6975P-C).", "HSE06-D3(BJ) single point in our DFT code, with a search for lower electronic states, 2 runs (116 to 122 atoms): 14 to 15 s each on one H100.", "ωB97M-V single point in our DFT code, with a search for lower electronic states, 2 runs (116 to 122 atoms): 36 to 57 s each on one H100.", "rev-vdW-DF2 single point of a molecule in our DFT code, with a search for lower electronic states, 2 runs (16 to 22 atoms): 51 to 91 s each on 8 vCPUs (Intel Xeon).", "RPBE single point of a molecule in our DFT code, with a search for lower electronic states, 2 runs (16 to 22 atoms): 33 to 52 s each on 8 vCPUs (Intel Xeon).", "HSE06-D3(BJ) single point of a molecule in our DFT code, with a search for lower electronic states (22 atoms): 13 s on one H200.", "ωB97M-V single point of a molecule in our DFT code, with a search for lower electronic states (22 atoms): 18 s on one H200.", "HSE06-D3(BJ) single point of a molecule in our DFT code, with a search for lower electronic states (16 atoms): 119 s on 8 vCPUs (Intel Xeon).", "ωB97M-V single point of a molecule in our DFT code, with a search for lower electronic states (16 atoms): 306 s on 8 vCPUs (Intel Xeon).", "rev-vdW-DF2 single points on 4 structures in our DFT code, with a search for lower electronic states (138 atoms): 408 s on 16 vCPUs (Intel Xeon).", "RPBE single points on 4 structures in our DFT code, with a search for lower electronic states (138 atoms): 560 s on 16 vCPUs (Intel Xeon).", "HSE06-D3(BJ) single points on 4 structures in our DFT code, with a search for lower electronic states (138 atoms): 71 s on one H100.", "ωB97M-V single points on 4 structures in our DFT code, with a search for lower electronic states (138 atoms): 125 s on one H100.", "r²SCAN+rVV10 force constants by finite differences in our DFT code, 5 runs (116 to 138 atoms): 511 to 1,692 s each on 16 vCPUs (AMD EPYC, Intel Xeon, Intel Xeon 6975P-C).", "r²SCAN+rVV10 force constants by finite differences in our DFT code, 2 runs (16 to 22 atoms): 285 to 384 s each on 8 vCPUs (AMD EPYC, Intel Xeon)."]}